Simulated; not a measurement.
{"formula": "ZnS", "space_group": "P3m1", "property": "refractive index and optical absorption", "method": {"name": "r²SCAN by independent particles, moved to HSE06's gap, without excitons, local fields, phonons or spin–orbit coupling", "program": "dft", "known_error": "In our tests on 54 crystals with direct gaps over 1.2 eV, it missed the refractive index measured below the gap by 3% on average, while Abbe numbers were about a quarter too high, and absorption near the edge was often only half the measured."}, "notes": ["The onsets share the error of HSE06's gap. In our tests on 150 semiconductors to which it gave 1 to 4 eV, HSE06 missed the measured gap by 0.3 eV on average, and was up to about 1 eV too narrow in ionic ones.", "The remaining notes are on the crystal's structure and ground state.", "The gap in r²SCAN is typically 20 to 30% too narrow, by our tests."], "structure": {"cell": {"a": 3.809, "c": 24.932}, "sites": [["Zn", "1a", 0, 0, 0], ["Zn", "1a", 0, 0, 0.2502], ["Zn", "1a", 0, 0, 0.5004], ["Zn", "1b", "1/3", "2/3", 0.125], ["Zn", "1b", "1/3", "2/3", 0.3754], ["Zn", "1b", "1/3", "2/3", 0.7502], ["Zn", "1c", "2/3", "1/3", 0.6252], ["Zn", "1c", "2/3", "1/3", 0.8752], ["S", "1a", 0, 0, 0.0936], ["S", "1a", 0, 0, 0.3439], ["S", "1a", 0, 0, 0.594], ["S", "1b", "1/3", "2/3", 0.2187], ["S", "1b", "1/3", "2/3", 0.4691], ["S", "1b", "1/3", "2/3", 0.8439], ["S", "1c", "2/3", "1/3", 0.7188], ["S", "1c", "2/3", "1/3", 0.9688]], "relaxed_in": "r²SCAN", "starting_structure": "a calculated one from the Materials Project"}, "values": {"refractive_index_at_long_wavelengths": 2.28, "electronic_permittivity": 5.2, "refractive_index_at_589_nm": 2.37, "birefringence_at_long_wavelengths": 0.009, "birefringence_at_589_nm": 0.01, "abbe_number": 20, "onset_of_direct_absorption_at_1_per_μm_eV": 3.44, "onset_above_band_gap_eV": 0.03, "onset_of_direct_absorption_at_10_per_μm_eV": 4.67, "direct_absorption_at_589_nm_per_μm": 0, "efficiency_of_an_ideal_solar_cell_0.5_μm_thick_by_direct_absorption_percent": 1.5}, "measured": ["Measured on ZnS (phase not stated): electronic permittivity 5.07 (square of refractive index, labelled sodium D line).", "Measured on ZnS (phase not stated): electronic permittivity 5.105.", "Measured on ZnS (zincblende, F-43m): electronic permittivity 5.14.", "Measured on ZnS (phase not stated): refractive index 2.356 (298 K).", "Measured on ZnS (zincblende, F-43m): refractive index 2.4 (300 K).", "Measured on ZnS (zincblende, F-43m): refractive index 2.25 (at 10600 nm).", "Measured on ZnS (wurtzite, P63mc): size of the birefringence 0.004 (single crystal, at 1400 nm).", "Measured on ZnS (wurtzite, P63mc): size of the birefringence 0.02."], "ground_state": {"method": "r²SCAN", "program": "dft", "energy_above_hull_meV_per_atom": 0, "magnetic_order": "none"}, "notes_on_the_results": {"notes": ["Every transition is moved up by 0.67 eV, which makes the least direct gap 3.41 eV, as in HSE06. That is also its band gap.", "The transition across r²SCAN's least direct gap, at Γ, is allowed: its Kane energy 2|p|²/m is 7.2 eV, as a mean over polarisations (11 across c and 0.00 along c). That is summed over the 2 transitions within about 0.03 eV of the lowest. Another strong transition lies only 0.04 eV higher, and isn't counted.", "The polarisations' onsets lie close together: their spread, from where one reaches 1 per μm to where all do, is 0.04 eV.", "Up to 10 eV, the mean ε₂, smoothed, has a peak of 12 at 7.1 eV."]}, "run_times": {"this_property": ["HSE06 single point (16 atoms, 36 k-points): 34 s on 16 vCPUs (AMD EPYC).", "r²SCAN single point with independent-particle optics, 2 runs (16 atoms, 144 k-points): 22 s (1 k-point for the optics, 29 empty bands) and 3.8 min (61 empty bands) on 4 vCPUs (AMD EPYC).", "Together these used 26 vCPU-minutes."]}}